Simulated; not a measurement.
{"formula": "AgMnP2S6", "space_group": "C2", "property": "relaxed structure and formation energy", "method": {"name": "r²SCAN+rVV10", "program": "dft", "known_error": "On layered crystals in our tests, it missed measured formation enthalpies by 0.08 eV per atom and volumes by 1.9% on average. Its competing phases and elements may have used one too. Put on one zero, their energies agreed within 0.13 meV per atom in nine of ten, but about one magnetic run in fifty ended in another state."}, "notes": ["A learned potential took the relaxation's first steps, and DFT finished it. No distortion of lower symmetry was looked for, except any that an order of spins or orbitals brings, so the crystal may be unstable against one.", "The hull is built from a list of measured and predicted phases of these elements, in the same method. Most of those were relaxed by a learned potential and then loosely by DFT, which in a few left the potential's cell as it was.", "In our tests the cohesive energies of 22 transition metals missed by 0.4 eV per atom on average, and a compound carries its elements' errors in proportion.", "A label such as S1 counts that element's sites, in the structure's order.", "Our list of phases has no other structure of this formula, so none was compared.", "Its gap is called direct or indirect in the zone of the magnetic cell, which is twice as large as the crystal's primitive cell and folds its bands.", "r²SCAN+rVV10 can choose the wrong magnetic order, or give one to a crystal that really has none."], "caution": "Some of these results are doubtful; see the notes after them.", "structure": {"cell": {"a": 5.968, "b": 10.615, "c": 6.728, "beta": 104.98}, "sites": [["Ag", "2a", 0, 0, 0], ["Mn", "2a", 0, 0.6768, 0], ["P", "4c", 0.0562, 0.3384, 0.1695], ["S", "4c", 0.2208, 0.5032, 0.2541], ["S", "4c", 0.2351, 0.6829, 0.7574], ["S", "4c", 0.2421, 0.3199, 0.7429]], "relaxed_in": "r²SCAN+rVV10", "before_relaxation": {"source": "a calculated one, made by putting other elements into a structure from the Materials Project or the Crystallography Open Database and relaxing it with the learned potential PET-OMat", "space_group": "C2", "cell": {"a": 6.059, "b": 10.603, "c": 7.344, "beta": 105.58}, "sites": [["Ag", "2a", 0, 0, 0], ["Mn", "2a", 0, 0.6813, 0], ["P", "4c", 0.0563, 0.3424, 0.1569], ["S", "4c", 0.2137, 0.5116, 0.2299], ["S", "4c", 0.2297, 0.6894, 0.7749], ["S", "4c", 0.2382, 0.321, 0.762]]}}, "values": {"formation_energy_eV_per_atom": -0.447, "energy_above_hull_meV_per_atom": 9, "cohesive_energy_eV_per_atom": 3.66, "band_gap_eV": 0.1, "gap_is_direct": false, "least_direct_gap_eV": 0.14, "density_g_per_cm3": 3.36, "volume_Å3_per_atom": 20.59, "magnetic_order": "antiferromagnetic", "kind_of_order_is_decided_in_this_method": true, "net_moment_μB_per_formula_unit": 0.0, "dimensions_of_bonding": 2, "is_polar": true, "nearest_neighbours_Å": {"P–S": 2.01, "Mn–S": 2.41, "Ag–S": 2.68}, "neighbours": {"Ag": "6 S (2 at 2.68 and 4 at 2.76 Å) [AgS₆ octahedron, angles 87 to 94°]", "Mn": "6 S (2 at 2.41, 2 at 2.51 and 2 at 2.62 Å) [MnS₆ octahedron, angles 82 to 105°]", "P": "3 S (1 at 2.01, 1 at 2.02 and 1 at 2.05 Å) and 1 P at 2.21 Å", "S1": "1 P at 2.01 Å, 1 Mn at 2.62 Å and 1 Ag at 2.68 Å", "S2": "1 P at 2.05 Å, 1 Mn at 2.41 Å (P–S–Mn 106°) and 1 Ag at 2.76 Å", "S3": "1 P at 2.02 Å, 1 Mn at 2.51 Å and 1 Ag at 2.76 Å"}, "shortest_distances_of_other_pairs_Å": {"Ag–Mn": 3.43}, "lowest_mixture_of_other_formulas": [{"formula": "Ag2MnP2S6", "space_group": "C2/c", "share_of_atoms": 0.55, "formation_energy_eV_per_atom": -0.454, "structure_is_by_analogy": true}, {"formula": "MnPS3", "space_group": "C2/m", "share_of_atoms": 0.25, "formation_energy_eV_per_atom": -0.671, "structure_is_from": "the Materials Project"}, {"formula": "P2S7", "space_group": "P-1", "share_of_atoms": 0.113, "formation_energy_eV_per_atom": -0.174, "structure_is_from": "the Materials Project"}, {"formula": "P4S10", "space_group": "P-1", "share_of_atoms": 0.087, "formation_energy_eV_per_atom": -0.209, "structure_is_from": "the Materials Project"}], "energy_above_that_mixture_meV_per_atom": 9}, "notes_on_the_results": {"notes": ["In a separate calculation of its elastic constants at 0 K, a strain lowered the structure's energy, so it came out mechanically unstable. These values are for it undistorted.", "The strongest bonds, judged by their lengths, form layers, and the shortest contact between those is S–S at 3.70 Å.", "The formation energy is relative to fcc Ag, antiferromagnetic δ-Mn (lower in r²SCAN+rVV10 than its usual form), black P (measured enthalpies usually start from red P or else from white P, which lies higher) and orthorhombic S₈.", "Calculated moments can open a gap as narrow as this crystal's in one that is really a metal, as r²SCAN's do in TaSe₂, though a real gap may also be wider."]}, "run_times": {"relaxation_and_ground_state": ["r²SCAN+rVV10 single point (10 atoms, 48 k-points, spin-polarised): 17 s on 4 vCPUs (AMD EPYC).", "r²SCAN+rVV10 single point, 15 runs (spin-polarised, light settings): from 12 s (10 atoms, 245 k-points) to 1.7 min (40 atoms, 72 k-points) on 16 vCPUs (AMD EPYC), summing to 7.0 min.", "r²SCAN+rVV10 relaxation, 6 runs (spin-polarised): from 28 s (10 atoms, 480 k-points, 2 steps) to 75 s (20 atoms, 120 k-points, 9 steps) on 16 vCPUs, summing to 4.9 min.", "r²SCAN+rVV10 single point with band energies, 3 runs (20 atoms, 240 k-points, spin-polarised): from 52 s (bands at 51 k-points) to 69 s (bands at 116 k-points) on 16 vCPUs (AMD EPYC), summing to 3.0 min.", "Together these used 4.0 vCPU-hours."]}}